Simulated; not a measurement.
{"formula": "Ba4GaO", "space_group": "P2_1/m", "property": "surface energy and work function", "of": {"face": "(1 0 1)", "termination": "Ba, with Ba at 0.40 Å and Ga at 1.12 Å beneath it as cut"}, "method": {"name": "r²SCAN on a slab", "program": "dft", "known_error": "In our r²SCAN tests on four faces of Fe and Ni, work functions were 0.25 to 1.0 eV too low, and Fe's mean surface energy matched measurement; other magnets' are untested."}, "notes": ["The slab was started in the crystal's magnetic order, and no other was tried at the face.", "The surface stress is rough: in our test on one face of a metal, it went from 0.8 to 1.9 N/m with the mesh and the thickness.", "The cut breaks 7.4 Ba–Ga (3.26 to 3.87 Å) and 1.9 Ba–O (2.54 Å) bonds per nm², for the two new faces together.", "The slab is bare and stoichiometric. A learned potential (PET-OMat) chose its cut and starting positions, from which r²SCAN relaxed it, with its middle held. A reconstruction may have been missed, and no other thickness was tried."], "caution": "Some of these results are doubtful; see the notes after them.", "structure": {"cell": {"a": 5.991, "b": 10.869, "c": 7.657, "beta": 92.02}, "sites": [["Ba", "2e", 0.2395, 0.25, 0.2968], ["Ba", "2e", 0.7585, 0.25, 0.6186], ["Ba", "4f", 0.2571, 0.0632, 0.8165], ["Ga", "2e", 0.7344, 0.25, 0.0427], ["O", "2e", 0.1826, 0.25, 0.6195]], "relaxed_in": "r²SCAN", "starting_structure": "a calculated one from the Alexandria database", "slab": {"atoms": 48, "thickness_A": 18.5, "surface_cell": {"a": 9.89, "b": 10.87, "gamma": 90.0}}}, "values": {"surface_energy_J_per_m2": 0.36, "work_function_eV": 2.21, "tensile_surface_stress_averaged_over_directions_N_per_m": 0.5, "outer_atoms_move_out_from_slab_middle_A": {"Ba": 0.1}}, "ground_state": {"method": "r²SCAN", "program": "dft", "energy_above_hull_meV_per_atom": 37, "magnetic_order": "antiferromagnetic"}, "notes_on_the_results": {"notes": ["Relaxing moves Ba atoms by up to 1.7 Å, so the values are of a face that has rearranged, and may no longer end as it was cut.", "The atoms of so soft a crystal can stay where the learned potential left them, with forces under the limit, so the outer atoms' moves are unsure.", "Another cut of this face, which the learned potential puts about as low or lower, wasn't calculated to the end or failed a check.", "The remaining notes are on the crystal's structure and ground state.", "The crystal's relaxation moved far from the starting structure.", "DFT often gives a metal weak moments that the real one lacks, so this one's may not be real."]}, "run_times": {"this_property": ["The learned potential PET-OMat, first guess at the structure, which DFT may not use (24 atoms): 12 s on 4 vCPUs (AMD EPYC).", "The learned potential PET-OMat, screening and relaxations of candidate slabs, 4 runs: from 52 s (at most 96 atoms, 1 face) to 8.2 min (at most 96 atoms, 12 faces) on 16 vCPUs (AMD EPYC), summing to 15 min.", "r²SCAN relaxation in a fixed cell, 5 runs (16 k-points, spin-polarised, cell with vacuum): from 1.8 min (24 atoms, 6 steps) to 20 min (48 atoms, 6 steps) on 16 vCPUs, summing to 42 min.", "r²SCAN single point, 7 runs (spin-polarised): from 1.8 min (24 atoms, 36 k-points, cell with vacuum) to 22 min (48 atoms, 30 k-points, cell with vacuum) on 16 vCPUs, summing to 53 min.", "Together these used 29 vCPU-hours.", "These runs were for 4 cuts of its faces together."]}}